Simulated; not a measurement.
{"material": "amorphous Si₄₁Mg₃₁Al₂₈ oxide", "nominal_atomic_percent": {"Al": 10.98, "Mg": 12.16, "O": 60.78, "Si": 16.08}, "how_its_cells_were_made": "The learned potential PET-MAD-S 1.6 cooled 6 melts of about 100 atoms (starting temperature 3700 to 4200 K) at 80 to 92 K/ps, with its pressure corrected to DFT's, to 45% of their starting temperature, and then to 300 K in a few ps. VASP, in r²SCAN+rVV10 without spin, then relaxed each glass's atoms and volume at 0 K. Springs kept the hot anions from pairing. So fast a quench leaves more disorder than a real glass has, and the composition may really crystallise or unmix.", "cell": "Number 3 of 6. One cell's values scatter about the glass's.", "atoms_in_the_cell": {"Al": 10, "Mg": 12, "O": 59, "Si": 16}, "structure": {"method": "A learned potential's quench, last relaxed in r²SCAN+rVV10 by our DFT code.", "cubic_cell_side_angstrom": 10.458, "positions_angstrom": {"Al": [[3.88, 0.16, 9.74], [2.7, 4.11, 5.78], [9.44, 10.27, 9.32], [6.73, 0.62, 4.25], [10.44, 8.06, 7.65], [9.85, 7.86, 1.02], [4.71, 8.58, 1.45], [1.57, 1.77, 10.23], [7.25, 2.93, 6.69], [9.51, 1.03, 4.98]], "Mg": [[5.2, 3.27, 3.71], [5.29, 5.01, 1.56], [6.89, 7.16, 0.8], [8.56, 8.21, 3.83], [6.63, 0.69, 8.66], [9.0, 2.12, 1.69], [1.78, 8.62, 10.17], [9.36, 5.05, 3.88], [8.21, 5.64, 6.7], [1.21, 0.62, 7.41], [3.16, 10.43, 4.3], [6.14, 5.19, 9.12]], "O": [[7.95, 6.23, 4.89], [5.85, 1.68, 7.22], [5.83, 3.42, 5.55], [0.6, 1.68, 1.27], [7.83, 1.43, 5.34], [1.81, 10.16, 5.79], [1.57, 8.69, 3.77], [6.77, 9.33, 4.41], [6.39, 8.27, 7.04], [1.82, 3.49, 9.82], [10.09, 6.9, 3.29], [3.17, 4.68, 1.44], [2.27, 1.39, 3.43], [8.8, 4.14, 2.23], [2.22, 0.44, 9.12], [0.48, 7.75, 6.0], [10.39, 1.53, 9.24], [4.79, 9.95, 8.32], [5.4, 7.02, 4.61], [4.43, 9.14, 3.16], [8.83, 9.02, 1.94], [9.07, 6.34, 0.58], [8.81, 7.3, 7.7], [2.17, 6.16, 3.34], [3.41, 4.11, 4.1], [3.55, 9.25, 0.34], [5.44, 1.19, 10.1], [8.85, 3.89, 5.71], [1.14, 7.65, 1.38], [6.38, 9.25, 1.04], [8.16, 2.09, 8.14], [3.37, 2.56, 6.36], [6.73, 7.11, 9.3], [5.32, 2.88, 1.84], [7.43, 0.79, 2.62], [7.82, 9.56, 8.78], [2.81, 5.38, 6.94], [10.01, 1.84, 3.51], [5.04, 1.23, 4.63], [10.25, 9.79, 7.77], [0.01, 1.81, 6.26], [6.11, 4.88, 3.3], [0.97, 4.16, 5.5], [4.54, 3.77, 10.01], [9.77, 9.74, 4.75], [4.43, 9.2, 5.71], [3.26, 1.63, 0.55], [7.08, 4.46, 7.66], [10.18, 3.84, 7.9], [8.43, 0.58, 0.31], [9.04, 3.59, 10.28], [1.43, 7.38, 8.49], [4.98, 6.9, 1.25], [7.28, 7.15, 2.72], [3.92, 7.56, 7.74], [10.24, 8.89, 10.11], [1.13, 3.75, 2.77], [3.14, 5.84, 9.51], [6.92, 5.0, 0.46]], "Si": [[1.15, 7.34, 2.97], [10.28, 3.42, 6.32], [7.69, 10.11, 1.44], [4.9, 2.17, 6.05], [1.02, 2.07, 2.8], [6.65, 6.24, 3.88], [4.71, 2.34, 0.49], [7.46, 8.07, 8.26], [5.3, 8.61, 4.43], [2.45, 4.65, 2.91], [9.39, 2.81, 8.9], [8.5, 4.83, 0.8], [2.74, 6.5, 8.06], [3.01, 4.43, 10.25], [4.84, 8.76, 7.25], [0.78, 9.09, 5.17]]}}, "density": {"method": "The volume that VASP's r²SCAN+rVV10 gave after the learned potential's quench.", "known_error": "It was 4% from the measured density (root mean square) in 45 oxide glasses and dense films.", "g_per_cm3": 2.84}, "thermal_conductivity": {"method": "Calculated by the harmonic theory of Allen and Feldman, in r²SCAN+rVV10 without spin, by our plane-wave PAW DFT code. That relaxed the cell's atoms again at its volume, to 0.003 eV/Å, and found its force constants by perturbation theory, at 500 eV and Γ. They were interpolated to 4×4×4 wavevectors, with the long-ranged forces of the Born charges. A mode's diffusivity sums its couplings to the others by the heat flux, and we gave that sum's delta function a Gaussian's standard deviation of 1.5 meV, which is four spacings of the lower half of the modes. The modes have Bose–Einstein statistics, and the structure is frozen at every temperature. Anharmonicity, the long free paths of sound waves, any electrons' heat and a film's interfaces are left out.", "known_error": "It usually reads low, and it failed its check on films. For about 55 bulk oxide glasses at room temperature, it gave a median 0.8 of the measured value, and 0.65 to 1.1 for eight in ten. About a quarter of those were measured as diffusivities, which we multiplied by our own heat capacities. For 19 oxide and nitride films the median was 0.8 too, but that range was 0.5 to 1.6, and it predicted the changes between one laboratory's films no better than assuming none. In–Zn and In–Ga–Zn oxides read 0.45 to 0.75, and no oxide of Hf or Zr could be checked. Other temperatures are nearly unchecked, and the cold values can be much lower still, as Si₃N₄'s was at 100 K.", "at_300_k_w_per_m_k": 1.16, "along_x_y_and_z_at_300_k_w_per_m_k": [1.07, 1.22, 1.18], "by_temperature_w_per_m_k": {"100 K": 0.513, "150 K": 0.764, "200 K": 0.941, "250 K": 1.07, "300 K": 1.16, "400 K": 1.27, "500 K": 1.34, "600 K": 1.38}}, "dielectric_response": {"method": "Perturbation theory in r²SCAN+rVV10 by our DFT code, on a shifted 2×2×2 mesh, with the ions' part from the harmonic modes at Γ. One soft mode can dominate that part in a cell.", "known_error": "These weren't themselves checked against measurements. In 356 oxide cells both constants were a median 2% above those of a method in VASP, whose static constant erred by about 25% against measured oxides. That one was 1.6 to 1.8 times too high for five of nine films with much La or Zr, and only 0.4 to 0.6 of the four highest measured constants, those of Nb₂O₅, SrTa₂O₆, LaLuO₃ and a bismuth borate.", "electronic_dielectric_constant": 2.57, "static_dielectric_constant": 7.1, "mean_born_charges_e": {"Al": 2.74, "Mg": 2.06, "O": -1.72, "Si": 3.07}}, "run_times": ["r²SCAN+rVV10 relaxation, perturbation theory with a field and Allen–Feldman sums in our DFT code (97 atoms): 339 s on 16 vCPUs (AMD EPYC)."]}